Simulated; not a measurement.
{"material": "amorphous SiO₂/largely crystalline HfO₂ with an oxide layer of 50% Al and 50% B", "family": "dipole layers between amorphous silica and largely crystalline hafnia", "design": {"dopant": "Al", "codopant": "B", "share": 50}, "added_cations_1e14_per_cm2": {"Al": 3.63, "B": 3.63}, "method": "Learned potentials made this structure. NEP89 quenched the two films, and PET-MAD relaxed them, and then, with every mass set to 25 u, melted the middle of the stack at 5000 K, held it at 3200 K for 4.5 ps, cooled it to 1400 K in 9 ps and then to 100 K, and relaxed it. r²SCAN at 500 eV (PAW, Γ point, dipole correction) then relaxed it for up to 12 steps, towards 0.12 eV/Å. Atoms tagged 0 stayed where the potentials put them, and those tagged 2 moved as one body. The undoped stacks' and crystalline oxides' values were calculated beforehand in the DFT code, with the same PAW files. A threshold shift is the vacuum step of a blank, which is the same stack with a layer of HfO₂, less this stack's.", "check_against_measurements": "This method missed its check: for six elements, differences between mean shifts were 0.32 V off, where 0.25 was allowed and predicting no change gives 0.44. That supports a large change's direction, and not its size. The other quantities are unchecked. Measured with Al alone, in other stacks: +40 mV for each 10¹⁴/cm² (Suarez-Segovia et al., IEEE Electron Device Letters), and +0.12 V for 0.56 nm of its oxide (Zheng et al., IEEE Transactions on Electron Devices, 2022). No measured shift was compared for B.", "limits": "There is no silicon channel, gate metal or fixed charge, and the layer was put at the interface by hand. The potentials have no explicit long-range electrostatics. PET-MAD's energies favour large dipoles more than r²SCAN's do, so it probably exaggerates differences between layers. The slab's free faces can set its gap. The melt's height is fixed by an assumed volume for each oxide, which the added thickness mostly repeats.", "note": "This is one small glass. Its step scatters from glass to glass by 0.6 to 1.2 V, depending on the layer, so only the mean of many is a prediction. A state's shares are as the DFT code divides it among the atoms, and another division would give other shares.", "zero_of_the_shifts": "The blank only adds HfO₂ to HfO₂, which should shift nothing, yet its vacuum step lies 0.26 ± 0.05 V from that of the stack with no layer, for an unknown cause. So the zero of these shifts is unsure by about that much, and those from the blank were mostly more negative than the measured ones.", "threshold_shift_of_all_cells_V": {"mean": 0.003, "standard_error": 0.094, "cells": 128, "mean_from_the_stack_with_no_layer": 0.268}, "r2SCAN": {"vacuum_step_hafnia_less_silica_eV": 0.466, "slab_gap_eV": 2.191, "highest_filled_state_shares": {"O": 0.94, "Si": 0.0, "Hf": 0.04, "B": 0.02, "Al": 0.01}, "lowest_empty_state_shares": {"O": 0.47, "Si": 0.53, "Hf": 0.0, "B": 0.0, "Al": 0.0}, "threshold_shift_V": -2.025, "largest_force_left_eV_per_angstrom": 0.099, "dopants": {"Al": {"effective_coordination_number": 3.91, "oxygen_bond_angstrom": 1.768, "share_of_its_oxygens_on_Si": 0.38, "share_of_its_oxygens_on_Hf": 0.38}, "B": {"effective_coordination_number": 2.92, "oxygen_bond_angstrom": 1.363, "share_of_its_oxygens_on_Si": 0.18, "share_of_its_oxygens_on_Hf": 0.45}}, "Si_O_Si_bridges": 44, "oxygens_on_one_Si": 7, "O_O_bonds": 0}, "structure_from_the_learned_potentials": {"cell_angstrom": [10.5, 10.5, 29.0], "elements": "O O Si O O O O Si Si O O Si O O O Si O O Si Si Si O O Si O O O Si O O Si Si O O O O O Si Si O O O Si Si O O Si O O Si O O O O O O O O O Si O Si Si O O O O Si Si O O Si O Hf O Hf O Hf Hf O O Hf Hf O O O O Hf O O O O O O O Hf O Hf O Hf O Hf O O Hf O O Hf O O O Hf O Hf O O O O O Hf O O O Hf O O O O Hf Hf O Hf Hf Hf O O O Hf O O O O O Hf O O B O O O Al O Al O O O O O O B Al B Al B", "tags": "01110100010100111001001000001100110001001010111011101010000110101111011111221112112122221122211211111212211122222222111112111212122112122221122211111111111111111111", "positions_angstrom": [[2.293, 9.936, 7.42], [7.588, 0.042, 12.849], [6.048, 7.416, 13.697], [3.519, 4.855, 11.207], [10.026, 10.475, 7.626], [9.756, 4.265, 11.384], [7.614, 9.796, 6.317], [3.198, 8.731, 6.826], [0.568, 2.601, 8.894], [3.658, 1.816, 12.759], [9.346, 1.275, 5.529], [6.562, 10.377, 14.133], [1.461, 1.271, 8.901], [9.196, 4.045, 5.66], [5.512, 3.982, 12.689], [7.082, 5.875, 9.814], [7.381, 7.658, 12.75], [6.15, 9.936, 8.472], [1.002, 10.329, 8.32], [8.718, 3.365, 10.59], [3.392, 6.002, 7.702], [3.493, 7.612, 7.979], [9.664, 6.586, 12.399], [0.441, 7.893, 6.026], [5.853, 1.203, 6.511], [0.282, 7.858, 7.667], [1.754, 5.787, 7.769], [6.083, 5.442, 6.968], [8.11, 7.074, 10.291], [4.567, 0.244, 10.625], [0.398, 6.431, 8.478], [9.341, 2.633, 6.449], [7.757, 4.374, 9.743], [3.448, 2.407, 10.238], [2.081, 8.043, 5.754], [0.166, 2.857, 7.352], [4.703, 9.292, 6.344], [3.082, 3.977, 9.929], [6.062, 10.117, 6.856], [10.09, 9.16, 5.445], [0.94, 3.339, 13.754], [6.029, 2.026, 8.972], [4.901, 5.289, 11.99], [9.2, 10.286, 6.22], [0.615, 9.595, 9.723], [1.484, 3.79, 9.553], [0.311, 10.141, 11.246], [9.614, 5.577, 7.882], [1.927, 0.232, 11.498], [3.237, 1.208, 11.369], [9.656, 2.434, 9.642], [6.267, 6.156, 8.411], [4.829, 6.647, 12.901], [4.55, 5.86, 6.501], [9.696, 8.949, 11.624], [10.116, 6.56, 5.514], [7.469, 5.895, 6.195], [5.995, 3.833, 6.972], [8.076, 2.392, 7.429], [5.545, 0.58, 9.457], [5.7, 8.989, 14.046], [9.087, 5.544, 6.306], [8.608, 1.319, 12.711], [3.85, 4.76, 8.672], [10.017, 0.867, 11.975], [1.362, 5.319, 12.425], [5.905, 5.795, 10.852], [0.088, 5.618, 11.529], [6.465, 2.39, 7.454], [7.94, 2.354, 11.594], [0.452, 6.358, 10.081], [8.664, 7.668, 11.767], [6.348, 4.596, 19.843], [8.187, 0.786, 19.376], [4.674, 0.508, 21.546], [8.166, 1.77, 23.125], [4.795, 9.995, 18.031], [1.199, 6.143, 19.428], [2.821, 3.312, 18.196], [6.412, 2.921, 23.554], [5.169, 4.958, 17.487], [6.375, 8.592, 18.36], [9.913, 4.356, 22.022], [9.829, 1.945, 19.662], [4.674, 5.758, 21.54], [9.92, 0.479, 23.499], [1.163, 0.513, 21.541], [4.668, 7.017, 23.122], [3.002, 7.108, 19.61], [2.666, 4.893, 14.257], [9.922, 8.171, 23.552], [8.17, 8.486, 21.739], [4.671, 8.485, 21.733], [6.538, 9.872, 19.922], [8.246, 4.657, 18.063], [4.667, 1.77, 23.125], [6.514, 1.902, 19.589], [4.716, 6.0, 19.333], [2.516, 9.618, 16.394], [6.523, 3.404, 18.128], [7.41, 10.285, 15.527], [1.164, 1.771, 23.124], [9.926, 7.147, 19.642], [1.163, 3.237, 21.732], [1.166, 7.021, 23.119], [2.772, 9.86, 19.757], [1.175, 4.745, 18.015], [9.975, 3.477, 18.239], [6.423, 0.48, 23.496], [4.666, 3.232, 21.73], [2.916, 5.728, 23.484], [9.919, 9.608, 22.025], [8.162, 5.763, 21.541], [2.915, 4.351, 22.02], [8.164, 3.236, 21.734], [1.158, 5.761, 21.539], [4.662, 2.412, 17.964], [3.117, 4.583, 19.77], [6.359, 7.155, 19.784], [9.926, 8.582, 18.113], [1.207, 7.645, 17.925], [2.917, 8.168, 23.55], [2.891, 1.87, 19.684], [4.691, 0.896, 19.42], [9.943, 4.665, 19.945], [6.417, 5.728, 23.498], [8.082, 7.497, 17.978], [6.417, 8.17, 23.555], [3.066, 8.668, 18.098], [6.422, 9.603, 22.028], [8.174, 0.513, 21.543], [1.097, 0.794, 19.443], [8.185, 6.062, 19.465], [6.415, 4.355, 22.024], [8.008, 9.979, 17.761], [9.914, 2.922, 23.552], [2.917, 0.479, 23.492], [8.168, 7.018, 23.126], [2.916, 2.92, 23.55], [4.724, 7.502, 17.816], [9.868, 9.862, 19.811], [1.169, 8.488, 21.728], [9.913, 5.729, 23.494], [2.92, 9.604, 22.025], [9.407, 9.024, 16.143], [8.727, 1.986, 14.166], [1.584, 4.481, 13.48], [1.057, 0.857, 15.546], [4.546, 3.786, 15.066], [1.154, 2.238, 18.003], [8.371, 2.656, 15.755], [6.953, 3.668, 15.975], [4.952, 2.631, 13.63], [6.252, 6.462, 15.002], [2.451, 3.291, 16.029], [0.718, 10.267, 17.7], [5.78, 1.264, 14.252], [9.977, 3.288, 16.141], [8.198, 2.111, 17.588], [8.332, 9.761, 16.356], [5.785, 4.965, 15.757], [3.186, 4.019, 15.144], [0.882, 2.567, 15.332], [1.44, 10.43, 16.437]]}, "structure_after_r2SCAN": {"cell_angstrom": [10.5, 10.5, 29.0], "elements": "O O Si O O O O Si Si O O Si O O O Si O O Si Si Si O O Si O O O Si O O Si Si O O O O O Si Si O O O Si Si O O Si O O Si O O O O O O O O O Si O Si Si O O O O Si Si O O Si O Hf O Hf O Hf Hf O O Hf Hf O O O O Hf O O O O O O O Hf O Hf O Hf O Hf O O Hf O O Hf O O O Hf O Hf O O O O O Hf O O O Hf O O O O Hf Hf O Hf Hf Hf O O O Hf O O O O O Hf O O B O O O Al O Al O O O O O O B Al B Al B", "tags": "01110100010100111001001000001100110001001010111011101010000110101111011111221112112122221122211211111212211122222222111112111212122112122221122211111111111111111111", "positions_angstrom": [[2.293, 9.936, 7.42], [7.678, 0.073, 12.732], [6.08, 7.537, 13.564], [3.53, 4.886, 11.182], [10.026, 10.475, 7.626], [9.926, 4.243, 11.372], [7.614, 9.796, 6.317], [3.198, 8.731, 6.826], [0.568, 2.601, 8.894], [3.842, 1.804, 12.762], [9.346, 1.275, 5.529], [6.673, 10.384, 14.038], [1.461, 1.271, 8.901], [9.196, 4.045, 5.66], [5.622, 3.985, 12.466], [7.107, 5.955, 9.807], [7.366, 7.813, 12.575], [6.15, 9.936, 8.472], [1.002, 10.329, 8.32], [8.786, 3.43, 10.612], [3.392, 6.002, 7.702], [3.493, 7.612, 7.979], [9.538, 6.537, 12.341], [0.441, 7.893, 6.026], [5.853, 1.203, 6.511], [0.282, 7.858, 7.667], [1.754, 5.787, 7.769], [6.083, 5.442, 6.968], [8.144, 7.18, 10.187], [4.593, 0.238, 10.629], [0.398, 6.431, 8.478], [9.341, 2.633, 6.449], [7.813, 4.47, 9.821], [3.461, 2.405, 10.257], [2.081, 8.043, 5.754], [0.166, 2.857, 7.352], [4.703, 9.292, 6.344], [3.093, 3.97, 9.932], [6.062, 10.117, 6.856], [10.09, 9.16, 5.445], [1.27, 3.434, 13.519], [6.029, 2.026, 8.972], [4.937, 5.333, 11.931], [9.2, 10.286, 6.22], [0.693, 9.572, 9.715], [1.505, 3.785, 9.532], [0.419, 10.133, 11.238], [9.614, 5.577, 7.882], [2.009, 0.224, 11.518], [3.315, 1.208, 11.404], [9.639, 2.479, 9.61], [6.267, 6.156, 8.411], [4.866, 6.678, 12.865], [4.55, 5.86, 6.501], [9.824, 8.929, 11.632], [10.116, 6.56, 5.514], [7.469, 5.895, 6.195], [5.995, 3.833, 6.972], [8.076, 2.392, 7.429], [5.577, 0.575, 9.474], [5.673, 9.102, 13.86], [9.087, 5.544, 6.306], [8.714, 1.331, 12.637], [3.85, 4.76, 8.672], [10.087, 0.884, 11.847], [1.414, 5.583, 12.426], [5.896, 5.944, 10.803], [0.111, 5.676, 11.532], [6.465, 2.39, 7.454], [8.011, 2.42, 11.606], [0.452, 6.398, 10.072], [8.695, 7.731, 11.686], [6.794, 4.804, 19.553], [8.623, 0.964, 19.088], [5.134, 0.713, 21.239], [8.626, 1.975, 22.818], [5.235, 10.174, 17.723], [1.651, 6.336, 19.123], [3.282, 3.497, 17.936], [6.872, 3.126, 23.247], [5.48, 5.087, 17.268], [6.819, 8.776, 18.026], [10.372, 4.561, 21.716], [10.263, 2.139, 19.358], [5.133, 5.963, 21.234], [10.379, 0.684, 23.192], [1.622, 0.718, 21.235], [5.128, 7.222, 22.816], [3.445, 7.332, 19.32], [2.984, 5.008, 13.99], [10.381, 8.376, 23.245], [8.629, 8.691, 21.432], [5.13, 8.69, 21.427], [6.987, 10.057, 19.598], [8.682, 4.82, 17.786], [5.126, 1.975, 22.818], [6.951, 2.09, 19.339], [5.144, 6.218, 19.064], [2.976, 9.752, 16.042], [6.934, 3.574, 17.906], [7.566, 9.983, 15.34], [1.623, 1.976, 22.817], [10.375, 7.353, 19.329], [1.622, 3.442, 21.426], [1.625, 7.226, 22.812], [3.242, 10.071, 19.441], [1.624, 4.925, 17.714], [10.434, 3.674, 17.97], [6.882, 0.685, 23.19], [5.125, 3.437, 21.424], [3.375, 5.933, 23.178], [10.378, 9.813, 21.719], [8.621, 5.968, 21.235], [3.374, 4.556, 21.713], [8.623, 3.441, 21.428], [1.617, 5.966, 21.232], [5.104, 2.557, 17.683], [3.54, 4.796, 19.487], [6.814, 7.356, 19.459], [10.389, 8.769, 17.805], [1.66, 7.813, 17.612], [3.376, 8.373, 23.244], [3.331, 2.076, 19.404], [5.125, 1.061, 19.127], [10.409, 4.881, 19.636], [6.876, 5.933, 23.191], [8.538, 7.679, 17.651], [6.876, 8.375, 23.249], [3.516, 8.858, 17.787], [6.881, 9.808, 21.721], [8.634, 0.718, 21.237], [1.544, 0.983, 19.14], [8.637, 6.262, 19.155], [6.874, 4.56, 21.718], [8.483, 10.165, 17.458], [10.373, 3.127, 23.245], [3.376, 0.684, 23.186], [8.627, 7.223, 22.82], [3.375, 3.125, 23.243], [5.164, 7.676, 17.506], [10.325, 10.057, 19.498], [1.628, 8.693, 21.422], [10.372, 5.934, 23.188], [3.379, 9.809, 21.718], [9.845, 9.218, 15.807], [8.948, 1.949, 14.09], [1.824, 4.631, 13.316], [1.47, 0.974, 15.235], [4.875, 3.945, 14.862], [1.598, 2.418, 17.706], [8.732, 2.848, 15.57], [7.32, 3.87, 15.726], [5.186, 2.662, 13.525], [6.452, 6.631, 14.846], [2.8, 3.428, 15.769], [1.215, 10.419, 17.401], [6.021, 1.331, 14.229], [10.36, 3.447, 15.866], [8.572, 2.277, 17.32], [8.707, 9.821, 16.073], [6.097, 5.104, 15.57], [3.515, 4.164, 14.898], [1.257, 2.674, 15.112], [1.902, 10.561, 16.12]]}, "run_times": ["melt and quench of 2 cells with the learned potential PET-MAD, 64 runs (164 atoms): 2,103 to 6,297 s each on 4 vCPUs (AMD EPYC, Intel Xeon).", "r²SCAN relaxation, 128 runs (164 atoms): 118 to 925 s each on 16 vCPUs (AMD EPYC, Intel Xeon).", "HSE06 single point, 4 runs (164 atoms): 369 to 558 s each on 16 vCPUs (AMD EPYC)."]}